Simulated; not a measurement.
{"formula": "Rb4RuO4", "space_group": "I4/m", "property": "magnetic ground state among collinear orders", "method": {"name": "r²SCAN", "program": "dft", "known_error": "On insulators without a U in our tests, it told rightly whether a magnet has a net moment or is an antiferromagnet in 124 of 135, missed measured ordered moments by 0.4 μB on average, and gave an order to 9 of 22 that really have none. Its competing phases and elements may have used any of our builds. Put on one zero, their energies agreed within 0.13 meV per atom in nine of ten, but about one magnetic run in fifty ended in another state."}, "notes": ["The moments are spins alone, and a site's is that within a sphere whose radius is about 0.4 of its atom's shortest bond. That holds only a third to three quarters of a 4d or 5d ion's spin."], "caution": "Some of these results are doubtful; see the notes after them.", "values": {"magnetic_order": "antiferromagnetic", "kind_of_order_is_decided_in_this_method": true, "net_moment_μB_per_formula_unit": 0.0, "site_moments_μB": {"Ru": [1.0, -1.0], "O": [0.14, -0.14]}, "list_of_orders": [{"order": "the ground state's order (spins opposed in all of the Ru–Ru pairs at 5.65 Å and half at 6.41 Å)", "energy_meV_per_magnetic_atom": -5.3}, {"order": "spins opposed in none of the Ru–Ru pairs at 5.65 Å and half at 6.41 Å", "energy_meV_per_magnetic_atom": -0.2}, {"order": "spins opposed in none of the Ru–Ru pairs at 5.65 Å and all at 6.41 Å", "energy_meV_per_magnetic_atom": -0.1}, {"order": "parallel spins", "energy_meV_per_magnetic_atom": 0}]}, "structure": {"cell": {"a": 8.136, "c": 5.655}, "sites": [["Rb", "8h", 0.2059, 0.4034, 0], ["Ru", "2a", 0, 0, 0], ["O", "8h", 0.0703, 0.7776, 0]], "relaxed_in": "r²SCAN", "starting_structure": "a calculated one from the Alexandria database"}, "ground_state": {"method": "r²SCAN", "program": "dft", "energy_above_hull_meV_per_atom": 0}, "notes_on_the_results": {"notes": ["By their coarse meshes of k-points, the list's energies can be several meV off.", "Spins are opposed in all of the Ru–Ru pairs at 5.65 Å and in half at 6.41 Å. The spins form alternating (101) layers, 4.6 Å apart.", "This is the lowest state found from five collinear starts. The list's distances and energies, per Ru, are from rougher runs with fewer k-points, on the structure relaxed from parallel spins. With the full k-points, and relaxed only where that promised a gain, this state lies 5.3 meV per Ru below parallel spins. Relaxing this order promised next to no gain, so its structure is the one to which the parallel start relaxed. The list leaves out the state without moments, which lies at +795.", "Without a U, the gap in r²SCAN of a compound with moments on an open d shell can be several times too narrow.", "The ground state leaves out spin–orbit coupling, which is strong on Ru, and can change or remove the moments, and with them the order and any gap."]}}